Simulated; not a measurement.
{"formula": "Ba2CaZn", "space_group": "P4/mmm", "property": "magnetic ground state among collinear orders", "method": {"name": "r²SCAN", "program": "dft", "known_error": "On metals with no moment on V to Ni or in an f shell in our tests, it told rightly whether a magnet has a net moment or is an antiferromagnet in 4 of 7, gave moments to 7 of 18 that have no magnetic order, and made weak magnets' moments several times too large. Its competing phases and elements may have used any of our builds. Put on one zero, their energies agreed within 0.13 meV per atom in nine of ten, but about one magnetic run in fifty ended in another state."}, "notes": ["The moments are spins alone, and a site's is that within a sphere whose radius is about 0.4 of its atom's shortest bond."], "caution": "Some of these results are doubtful; see the notes after them.", "values": {"magnetic_order": "ferromagnetic", "kind_of_order_is_decided_in_this_method": false, "net_moment_μB_per_formula_unit": 0.12, "magnetisation_T": 0.008, "site_moments_μB": {"Zn": 0.04}, "spin_polarisation_at_fermi_level_percent": -2, "list_of_orders": [{"order": "parallel spins", "energy_meV_per_magnetic_atom": -13.2}, {"order": "no moments", "energy_meV_per_magnetic_atom": 0}]}, "structure": {"cell": {"a": 4.124, "c": 10.277}, "sites": [["Ba", "2g", 0, 0, 0.3132], ["Ca", "1c", 0.5, 0.5, 0], ["Zn", "1d", 0.5, 0.5, 0.5]], "relaxed_in": "r²SCAN", "starting_structure": "a calculated one from the Alexandria database"}, "ground_state": {"method": "r²SCAN", "program": "dft", "energy_above_hull_meV_per_atom": 34}, "notes_on_the_results": {"notes": ["By their coarse meshes of k-points, the list's energies can be several meV off.", "The polarisation is averaged over about 0.1 eV, and is negative since it favours the minority spin.", "The magnetic order is undecided, since the lowest states are too close to rank with confidence. The values are for one of them. DFT often gives a metal weak moments that the real one lacks, so this one's may not be real.", "This is the lowest state found from five collinear starts. The list's distances and energies, per Zn, are from rougher runs with fewer k-points, on the structure relaxed from parallel spins. With the two compared states relaxed and with the full k-points, the best other state lies 0.2 meV per Zn higher. Most of the moment lies outside the spheres of the atoms that count as magnetic, so these energies aren't couplings between those atoms' spins."]}}